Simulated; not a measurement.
{"formula": "Rb2TcBr4F2", "space_group": "C2/m", "property": "band gap", "method": {"name": "HSE06, without phonons or spin–orbit coupling", "program": "dft", "known_error": "In our one test on a magnet of a 4d or 5d metal HSE06's gap was about 2 eV wider than the measured one, and in 44 magnetic insulators of 3d metals it missed by 0.7 eV on average."}, "notes": ["Whether the gap is direct is judged in the zone of the magnetic cell, which is twice as large as the crystal's primitive cell and folds its bands.", "Excitations within a partly filled d shell can absorb light far below this gap.", "The remaining notes are on the crystal's structure and ground state.", "r²SCAN+rVV10 can choose the wrong magnetic order, or give one to a crystal that really has none."], "structure": {"cell": {"a": 11.96, "b": 7.269, "c": 7.258, "beta": 127.48}, "sites": [["Rb", "4i", 0.2503, 0, 0.807], ["Tc", "2a", 0, 0, 0], ["Br", "8j", 0.0357, 0.2447, 0.2781], ["F", "4i", 0.1991, 0, 0.1405]], "relaxed_in": "r²SCAN+rVV10", "starting_structure": "a calculated one from the Alexandria database"}, "values": {"band_gap_eV": 2.85, "gap_type": "indirect", "least_direct_gap_eV": 2.92}, "ground_state": {"method": "r²SCAN+rVV10", "program": "dft", "energy_above_hull_meV_per_atom": 47, "band_gap_eV": 1.86, "magnetic_order": "antiferromagnetic"}, "run_times": {"this_property": ["HSE06 single point with band energies (18 atoms, 18 k-points, bands at 7 k-points, spin-polarised): 62 s on 32 vCPUs (Intel Xeon)."]}}